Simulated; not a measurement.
{"formula": "Mg2SnO4", "space_group": "P4_122", "property": "second-order optical susceptibility", "method": {"name": "the symmetry of the structure as r²SCAN relaxed it, within 0.03 Å", "program": "dft", "known_error": "It is exact for that structure, but the relaxation can lose a weak distortion, and can't find one that the starting structure's symmetry forbids."}, "notes": ["It is zero at low frequency, since the point group allows only d₁₄ = −d₂₅, which Kleinman's symmetry forbids there. At higher frequencies d₁₄ needn't be zero.", "The values leave out spin–orbit coupling.", "The remaining notes are on the crystal's structure and ground state.", "The gap in r²SCAN is typically 20 to 30% too narrow, by our tests."], "values": {"powder_d_pm_per_V": 0.0, "largest_d_with_pump_and_harmonic_polarised_alike_pm_per_V": 0.0}, "structure": {"cell": {"a": 6.113, "c": 8.635}, "sites": [["Mg", "4a", 0, 0.2326, 0], ["Mg", "4c", 0.251, 0.251, 0.375], ["Sn", "4b", 0.5, 0.2343, 0], ["O", "8d", 0.0132, 0.2532, 0.7578], ["O", "8d", 0.2552, 0.4782, 0.9905]], "relaxed_in": "r²SCAN", "starting_structure": "a calculated one from the Alexandria database"}, "ground_state": {"method": "r²SCAN", "program": "dft", "energy_above_hull_meV_per_atom": 0, "magnetic_order": "none"}}